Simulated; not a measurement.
{"formula": "Nd5CuBi3", "space_group": "P6_3/mcm", "property": "Bader charges", "method": {"name": "r²SCAN+rVV10, with Bader's analysis of the density", "program": "our DFT code", "known_error": "In our tests on ten compounds of lanthanides with 4f in the core, our DFT code's charge on the lanthanide was 0.03 to 0.08 e higher than VASP's, and no other element's differed by more."}, "notes": ["Sites are numbered by element in the order of the structure's list, and are given only where an element's atoms differ by 0.05 e or more.", "A Bader charge is not an oxidation state: in a salt it's usually smaller, and in an alloy it also counts how the atoms share the space.", "Our own script averages the atoms' charges, and gives any maximum of the density on a bond between two like atoms of a non-metal or metalloid to those atoms.", "Electrons between the atoms, as in an electride, count as an atom's unless the density has a maximum there.", "The values leave out spin–orbit coupling.", "The remaining notes are on the crystal's structure and ground state.", "Nd is calculated as trivalent, with its 4f electrons held in the core, so their moment and levels are left out. Its PAW file is pslibrary's, regenerated with an added f projector that was set by agreement with VASP.", "The ground state's values with spin–orbit coupling are our DFT code's without it, plus the changes that VASP finds in r²SCAN, since our DFT code can't add it with our PAW files that hold 4f electrons in the core."], "caution": "The crystal's structure or ground state is in some doubt; see the notes after the results.", "structure": {"cell": {"a": 9.574, "c": 6.53}, "sites": [["Nd", "4d", "1/3", "2/3", 0], ["Nd", "6g", 0.2556, 0, 0.25], ["Cu", "2b", 0, 0, 0], ["Bi", "6g", 0.6162, 0, 0.25]], "relaxed_in": "r²SCAN+rVV10", "starting_structure": "a calculated one from the Materials Project"}, "values": {"mean_charges_e": {"Nd": 1.18, "Cu": -1.1, "Bi": -1.61}, "charges_of_unlike_sites_e": {"Nd1": 0.99, "Nd2": 1.31}, "mean_basin_volumes_Å3": {"Nd": 23.4, "Cu": 23.1, "Bi": 39.7}}, "ground_state": {"method": "r²SCAN+rVV10", "program": "our DFT code", "energy_above_hull_meV_per_atom": 19, "magnetic_order_without_4f_moments": "ferromagnetic", "kind_of_order_is_decided_in_this_method": false}, "notes_on_the_results": {"notes": ["The remaining notes are on the crystal's structure and ground state.", "The magnetic order is undecided, since the lowest states are too close to rank with confidence. DFT often gives a metal weak moments, outside its 4f shells, that the real one lacks, so this one's may not be real. In the real crystal, ordered 4f spins can induce such weak moments, and set their order."]}, "run_times": {"this_property": ["Our DFT code, r²SCAN+rVV10 single point with Bader charges (18 atoms, 216 k-points, spin-polarised): 68 s on 16 vCPUs (AMD EPYC)."]}}